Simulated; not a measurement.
{"material": "monolayer Sb₂Te₃ on NbSe₂", "family": "contacts to monolayer semiconductors", "design": {"channel": "Sb2Te3", "contact": "NbSe2", "face": null}, "system": "monolayer Sb₂Te₃ on NbSe₂", "channel": "Sb₂Te₃", "contact": "NbSe₂", "contact_structure": "2H", "contact_face": "(0001)", "method": "One unstrained sheet on a slab of the contact, relaxed in r²SCAN+rVV10 by our DFT code, with 0.1 eV of Gaussian smearing, from a structure that the learned potential PET-MAD had chosen and relaxed. The free sheet's HSE06 band edges, with spin–orbit shifts from r²SCAN in VASP, are placed by the electrostatic potential at the sheet's innermost atoms. The values are the cells' weighted mean.", "check_against_measurements": {"summary": "Against published spectra of 18 monolayers on clean conductors (such as those of Bruix et al.), hole barriers were 0.20 eV off (root mean square, and 0.64 at worst), and the change from one channel to another 0.13 eV off, while three monolayer transistors' electron barriers (Xing et al. and Liu et al.) were 0.16 to 0.63 eV under the calculated ones. The change from one contact to another is much less sure: in those spectra it was 0.23 eV off, no better than predicting no change (0.20), and in devices, mostly of thicker flakes that were calculated as one sheet, it was 0.34 eV off against 0.42, a gain that rests on one laboratory's series, with only 5 of 14 large calculated changes measured at half their size or more. One more measured contact gave no result, as its relaxation didn't settle. A later comparison, with one spectrum each of MoSSe, WSSe, PtTe₂, phosphorene, arsenene and PbI₂ (such as that of Sakano et al.), was worse: their hole barriers were 0.38 eV off (0.73 for phosphorene), and a change of channel 0.41 eV, against 0.73 for predicting none. Beyond those, only the dichalcogenides of Mo and W, PtSe₂, InSe and GaSe were compared. The other properties, the metallic compounds and most of the other contacts weren't.", "properties": {"electron barrier": {"bar": "missed, with an error of 0.23 eV in a change of contact in spectra, against 0.20 for predicting no change, though it met the bar in devices and, over all the spectra, for a change of channel", "least_change_taken_as_resolved": "0.45 eV"}, "hole barrier": {"bar": "missed, with an error of 0.23 eV in a change of contact in spectra, against 0.20 for predicting no change, though it met the bar in devices and, over all the spectra, for a change of channel", "least_change_taken_as_resolved": "0.45 eV"}}, "failed": {"a barrier's change between two contacts, against spectra": "an error in a change of 0.23 eV, against a bar of 0.40 and 0.20 for predicting no change, though it beat that against devices"}}, "limits": "This is an ideal, clean and static contact to an undoped sheet, unlike a metal that is evaporated straight onto one. The free sheet's edges are moved rigidly, which leaves out the contact's screening of the gap and the mixing of their states. Barriers read from transistors can be far lower. Only pure Fe, Co and Ni have spin, and no charge density wave is looked for, though a contact's free top layer can relax into one. The sheet can shift one thin slab's work function by up to about 0.3 eV.", "definitions": "The electron barrier is the sheet's conduction edge less the Fermi level, and the hole barrier the Fermi level less its valence edge. The spacing is between the two facing planes of atoms. The work of separation parts the two without letting either relax.", "free_sheet": {"structure": "quintuple layer", "lattice_A": [4.263, 4.263], "ionisation_energy_eV": 5.16, "electron_affinity_eV": 4.426}, "values": {"electron_barrier_eV": 0.542, "hole_barrier_eV": 0.192, "work_function_of_slab_underside_eV": 5.789, "vacuum_level_change_on_adding_sheet_eV": -0.801, "rigid_work_of_separation_J_per_m2": 0.314, "spacing_between_outer_planes_A": 3.328}, "cells": [{"contact_thickness": "2 layers", "contact_strains": [0.0234, 0.0234], "area_A2": 141.67, "weight": 0.49, "values": {"electron_barrier_eV": 0.541, "hole_barrier_eV": 0.193, "work_function_of_slab_underside_eV": 5.843, "vacuum_level_change_on_adding_sheet_eV": -0.85, "rigid_work_of_separation_J_per_m2": 0.301, "spacing_between_outer_planes_A": 3.335}, "largest_force_eV_per_A": 0.026, "structure_from_learned_potential": {"cell_A": [[12.79, 0.0, 0.0], [-6.395, 11.076, 0.0], [0.0, 0.0, 34.349]], "symbols": ["Sb", "Sb", "Te", "Te", "Te", "Sb", "Sb", "Te", "Te", "Te", "Sb", "Sb", "Te", "Te", "Te", "Sb", "Sb", "Te", "Te", "Te", "Sb", "Sb", "Te", "Te", "Te", "Sb", "Sb", "Te", "Te", "Te", "Sb", "Sb", "Te", "Te", "Te", "Sb", "Sb", "Te", "Te", "Te", "Sb", "Sb", "Te", "Te", "Te", "Se", "Se", "Se", "Se", "Se", "Se", "Se", "Se", "Se", "Se", "Se", "Se", "Se", "Nb", "Nb", "Nb", "Nb", "Nb", "Nb", "Nb", "Nb", "Nb", "Nb", "Nb", "Nb", "Nb", "Se", "Se", "Se", "Se", "Se", "Se", "Se", "Se", "Se", "Se", "Se", "Se", "Se", "Se", "Se", "Se", "Se", "Se", "Se", "Se", "Se", "Se", "Se", "Se", "Se", "Se", "Nb", "Nb", "Nb", "Nb", "Nb", "Nb", "Nb", "Nb", "Nb", "Nb", "Nb", "Nb", "Nb", "Se", "Se", "Se", "Se", "Se", "Se", "Se", "Se", "Se", "Se", "Se", "Se", "Se"], "positions_A": [[-0.422, 1.369, 21.631], [-0.429, 3.831, 25.637], [1.71, 2.611, 23.655], [-0.427, 1.371, 27.349], [-0.44, 3.846, 19.93], [-2.55, 5.059, 21.632], [-2.556, 7.52, 25.638], [-0.436, 6.292, 23.656], [-2.556, 5.059, 27.348], [-2.547, 7.533, 19.938], [-4.672, 8.749, 21.656], [-4.691, 11.213, 25.638], [-2.554, 9.987, 23.671], [-4.694, 8.758, 27.345], [-4.676, 11.207, 19.939], [3.833, 1.362, 21.656], [3.833, 3.829, 25.631], [5.98, 2.592, 23.656], [3.845, 1.373, 27.346], [3.814, 3.81, 19.959], [1.699, 5.065, 21.648], [1.707, 7.526, 25.631], [3.84, 6.294, 23.648], [1.71, 5.056, 27.343], [1.707, 7.561, 19.957], [-0.424, 8.765, 21.655], [-0.426, 11.215, 25.638], [1.716, 9.98, 23.656], [-0.424, 8.748, 27.346], [-0.431, 11.214, 19.94], [8.106, 1.371, 21.634], [8.102, 3.825, 25.636], [10.236, 2.601, 23.65], [8.106, 1.372, 27.348], [8.104, 3.806, 19.932], [5.978, 5.05, 21.65], [5.973, 7.518, 25.629], [8.097, 6.29, 23.656], [5.974, 5.068, 27.341], [6.011, 7.512, 19.958], [3.851, 8.764, 21.648], [3.841, 11.216, 25.636], [5.978, 9.998, 23.655], [3.834, 8.754, 27.341], [3.865, 11.226, 19.93], [-0.106, 0.018, 16.616], [3.367, 0.89, 16.623], [0.924, 3.433, 16.593], [-1.56, 5.985, 16.619], [-4.05, 8.555, 16.621], [6.793, 1.743, 16.616], [4.353, 4.312, 16.533], [1.888, 6.811, 16.538], [-0.584, 9.377, 16.624], [10.236, 2.582, 16.639], [7.758, 5.169, 16.588], [5.285, 7.694, 16.532], [2.84, 10.219, 16.591], [1.394, 1.428, 14.983], [4.834, 2.282, 14.956], [2.369, 4.828, 14.907], [-0.107, 7.407, 14.959], [-2.552, 9.966, 14.995], [8.278, 3.156, 14.987], [5.83, 5.716, 14.902], [3.328, 8.268, 14.906], [0.871, 10.816, 14.982], [-1.075, 3.992, 14.989], [-3.527, 6.574, 14.98], [6.802, 9.127, 14.955], [10.718, 0.598, 14.988], [-0.107, 0.033, 13.349], [3.346, 0.861, 13.347], [0.871, 3.399, 13.333], [-1.573, 5.974, 13.348], [-4.019, 8.55, 13.346], [6.803, 1.731, 13.347], [4.346, 4.264, 13.3], [1.852, 6.83, 13.303], [-0.599, 9.401, 13.349], [10.234, 2.58, 13.357], [7.811, 5.135, 13.328], [5.321, 7.711, 13.301], [2.838, 10.276, 13.333], [-0.492, 1.988, 10.265], [2.952, 2.84, 10.265], [0.492, 5.396, 10.265], [-1.968, 7.952, 10.265], [-4.427, 10.508, 10.265], [6.395, 3.692, 10.265], [3.935, 6.248, 10.265], [1.476, 8.804, 10.265], [5.411, 0.284, 10.265], [9.838, 4.544, 10.265], [7.379, 7.1, 10.265], [4.919, 9.656, 10.265], [8.855, 1.136, 10.265], [1.476, 1.42, 8.641], [4.919, 2.272, 8.641], [2.46, 4.828, 8.641], [0.0, 7.384, 8.641], [-2.46, 9.94, 8.641], [8.363, 3.124, 8.641], [5.903, 5.68, 8.641], [3.443, 8.236, 8.641], [0.984, 10.792, 8.641], [-0.984, 3.976, 8.641], [-3.443, 6.532, 8.641], [6.887, 9.088, 8.641], [10.822, 0.568, 8.641], [-0.492, 1.988, 7.0], [2.952, 2.84, 7.0], [0.492, 5.396, 7.0], [-1.968, 7.952, 7.0], [-4.427, 10.508, 7.0], [6.395, 3.692, 7.0], [3.935, 6.248, 7.0], [1.476, 8.804, 7.0], [5.411, 0.284, 7.0], [9.838, 4.544, 7.0], [7.379, 7.1, 7.0], [4.919, 9.656, 7.0], [8.855, 1.136, 7.0]]}, "structure_after_dft": {"cell_A": [[12.79, 0.0, 0.0], [-6.395, 11.076, 0.0], [0.0, 0.0, 34.349]], "symbols": ["Sb", "Sb", "Te", "Te", "Te", "Sb", "Sb", "Te", "Te", "Te", "Sb", "Sb", "Te", "Te", "Te", "Sb", "Sb", "Te", "Te", "Te", "Sb", "Sb", "Te", "Te", "Te", "Sb", "Sb", "Te", "Te", "Te", "Sb", "Sb", "Te", "Te", "Te", "Sb", "Sb", "Te", "Te", "Te", "Sb", "Sb", "Te", "Te", "Te", "Se", "Se", "Se", "Se", "Se", "Se", "Se", "Se", "Se", "Se", "Se", "Se", "Se", "Nb", "Nb", "Nb", "Nb", "Nb", "Nb", "Nb", "Nb", "Nb", "Nb", "Nb", "Nb", "Nb", "Se", "Se", "Se", "Se", "Se", "Se", "Se", "Se", "Se", "Se", "Se", "Se", "Se", "Se", "Se", "Se", "Se", "Se", "Se", "Se", "Se", "Se", "Se", "Se", "Se", "Se", "Nb", "Nb", "Nb", "Nb", "Nb", "Nb", "Nb", "Nb", "Nb", "Nb", "Nb", "Nb", "Nb", "Se", "Se", "Se", "Se", "Se", "Se", "Se", "Se", "Se", "Se", "Se", "Se", "Se"], "positions_A": [[-0.428, 1.369, 21.616], [-0.424, 3.833, 25.615], [1.713, 2.609, 23.635], [-0.424, 1.371, 27.317], [-0.441, 3.84, 19.918], [-2.546, 5.054, 21.617], [-2.552, 7.522, 25.618], [-0.434, 6.292, 23.636], [-2.554, 5.058, 27.317], [-2.545, 7.521, 19.924], [-4.672, 8.748, 21.632], [-4.685, 11.212, 25.618], [-2.554, 9.985, 23.654], [-4.691, 8.756, 27.316], [-4.68, 11.209, 19.922], [3.83, 1.36, 21.628], [3.836, 3.828, 25.613], [5.979, 2.589, 23.637], [3.846, 1.371, 27.317], [3.814, 3.814, 19.945], [1.698, 5.056, 21.638], [1.71, 7.528, 25.613], [3.841, 6.291, 23.622], [1.711, 5.056, 27.314], [1.702, 7.554, 19.944], [-0.422, 8.764, 21.63], [-0.424, 11.215, 25.619], [1.715, 9.975, 23.638], [-0.422, 8.747, 27.317], [-0.429, 11.216, 19.922], [8.106, 1.376, 21.62], [8.102, 3.825, 25.615], [10.238, 2.597, 23.628], [8.108, 1.369, 27.317], [8.104, 3.802, 19.925], [5.98, 5.052, 21.645], [5.977, 7.519, 25.612], [8.097, 6.289, 23.634], [5.976, 5.064, 27.313], [6.001, 7.511, 19.95], [3.842, 8.765, 21.643], [3.846, 11.215, 25.615], [5.979, 9.992, 23.633], [3.838, 8.752, 27.313], [3.863, 11.228, 19.924], [-0.004, -0.011, 16.588], [3.465, 0.844, 16.659], [1.008, 3.384, 16.597], [-1.461, 5.965, 16.593], [-3.933, 8.541, 16.653], [6.894, 1.711, 16.593], [4.492, 4.286, 16.536], [1.973, 6.752, 16.537], [-0.501, 9.361, 16.66], [10.333, 2.557, 16.629], [7.889, 5.144, 16.589], [5.366, 7.699, 16.523], [2.929, 10.215, 16.588], [1.564, 1.394, 14.968], [4.867, 2.219, 14.958], [2.485, 4.747, 14.921], [-0.006, 7.465, 14.957], [-2.451, 9.941, 14.984], [8.367, 3.13, 14.968], [5.968, 5.728, 14.914], [3.37, 8.253, 14.914], [0.924, 10.731, 14.966], [-0.978, 3.973, 14.971], [-3.455, 6.618, 14.963], [6.971, 9.061, 14.948], [10.822, 0.571, 14.967], [-0.001, 0.0, 13.355], [3.453, 0.824, 13.3], [0.968, 3.367, 13.325], [-1.463, 5.959, 13.358], [-3.903, 8.54, 13.294], [6.897, 1.708, 13.356], [4.48, 4.255, 13.311], [1.947, 6.771, 13.311], [-0.513, 9.381, 13.297], [10.336, 2.559, 13.34], [7.924, 5.116, 13.317], [5.394, 7.708, 13.308], [2.932, 10.262, 13.32], [-0.492, 1.988, 10.3], [2.952, 2.84, 10.3], [0.492, 5.396, 10.3], [-1.968, 7.952, 10.3], [-4.427, 10.508, 10.3], [6.395, 3.692, 10.3], [3.935, 6.248, 10.3], [1.476, 8.804, 10.3], [5.411, 0.284, 10.3], [9.838, 4.544, 10.3], [7.379, 7.1, 10.3], [4.919, 9.656, 10.3], [8.855, 1.136, 10.3], [1.476, 1.42, 8.672], [4.919, 2.272, 8.672], [2.46, 4.828, 8.672], [0.0, 7.384, 8.672], [-2.46, 9.94, 8.672], [8.363, 3.124, 8.672], [5.903, 5.68, 8.672], [3.443, 8.236, 8.672], [0.984, 10.792, 8.672], [-0.984, 3.976, 8.672], [-3.443, 6.532, 8.672], [6.887, 9.088, 8.672], [10.822, 0.568, 8.672], [-0.492, 1.988, 7.026], [2.952, 2.84, 7.026], [0.492, 5.396, 7.026], [-1.968, 7.952, 7.026], [-4.427, 10.508, 7.026], [6.395, 3.692, 7.026], [3.935, 6.248, 7.026], [1.476, 8.804, 7.026], [5.411, 0.284, 7.026], [9.838, 4.544, 7.026], [7.379, 7.1, 7.026], [4.919, 9.656, 7.026], [8.855, 1.136, 7.026]]}}, {"contact_thickness": "2 layers", "contact_strains": [-0.0225, -0.0225], "area_A2": 188.89, "weight": 0.51, "values": {"electron_barrier_eV": 0.543, "hole_barrier_eV": 0.191, "work_function_of_slab_underside_eV": 5.738, "vacuum_level_change_on_adding_sheet_eV": -0.753, "rigid_work_of_separation_J_per_m2": 0.326, "spacing_between_outer_planes_A": 3.321}, "largest_force_eV_per_A": 0.035, "structure_from_learned_potential": {"cell_A": [[0.0, 14.769, 0.0], [-12.79, -7.384, 0.0], [0.0, 0.0, 34.608]], "symbols": ["Sb", "Sb", "Te", "Te", "Te", "Sb", "Sb", "Te", "Te", "Te", "Sb", "Sb", "Te", "Te", "Te", "Sb", "Sb", "Te", "Te", "Te", "Sb", "Sb", "Te", "Te", "Te", "Sb", "Sb", "Te", "Te", "Te", "Sb", "Sb", "Te", "Te", "Te", "Sb", "Sb", "Te", "Te", "Te", "Sb", "Sb", "Te", "Te", "Te", "Sb", "Sb", "Te", "Te", "Te", "Sb", "Sb", "Te", "Te", "Te", "Sb", "Sb", "Te", "Te", "Te", "Se", "Se", "Se", "Se", "Se", "Se", "Se", "Se", "Se", "Se", "Se", "Se", "Se", "Se", "Se", "Se", "Se", "Se", "Se", "Nb", "Nb", "Nb", "Nb", "Nb", "Nb", "Nb", "Nb", "Nb", "Nb", "Nb", "Nb", "Nb", "Nb", "Nb", "Nb", "Nb", "Nb", "Nb", "Se", "Se", "Se", "Se", "Se", "Se", "Se", "Se", "Se", "Se", "Se", "Se", "Se", "Se", "Se", "Se", "Se", "Se", "Se", "Se", "Se", "Se", "Se", "Se", "Se", "Se", "Se", "Se", "Se", "Se", "Se", "Se", "Se", "Se", "Se", "Se", "Se", "Se", "Nb", "Nb", "Nb", "Nb", "Nb", "Nb", "Nb", "Nb", "Nb", "Nb", "Nb", "Nb", "Nb", "Nb", "Nb", "Nb", "Nb", "Nb", "Nb", "Se", "Se", "Se", "Se", "Se", "Se", "Se", "Se", "Se", "Se", "Se", "Se", "Se", "Se", "Se", "Se", "Se", "Se", "Se"], "positions_A": [[-10.903, -3.21, 21.905], [-10.899, -0.748, 25.892], [-8.758, -1.967, 23.902], [-10.895, -3.204, 27.604], [-10.919, -0.728, 20.203], [-6.63, -3.216, 21.906], [-6.631, -0.747, 25.892], [-4.503, -1.977, 23.904], [-6.635, -3.205, 27.604], [-6.616, -0.742, 20.221], [-8.763, 0.496, 21.898], [-8.763, 2.942, 25.892], [-6.625, 1.711, 23.904], [-8.757, 0.489, 27.604], [-8.757, 2.984, 20.202], [-10.891, 4.185, 21.908], [-10.894, 6.637, 25.896], [-8.757, 5.405, 23.91], [-10.89, 4.179, 27.6], [-10.895, 6.64, 20.198], [-4.484, 0.486, 21.904], [-4.499, 2.949, 25.89], [-2.363, 1.717, 23.916], [-4.497, 0.48, 27.604], [-4.471, 2.963, 20.201], [-6.626, 4.187, 21.904], [-6.627, 6.635, 25.894], [-4.496, 5.406, 23.926], [-6.629, 4.178, 27.604], [-6.633, 6.636, 20.196], [-8.769, 7.866, 21.91], [-8.76, 10.33, 25.89], [-6.632, 9.101, 23.912], [-8.768, 7.874, 27.601], [-8.789, 10.314, 20.209], [-0.23, 0.479, 21.909], [-0.239, 2.951, 25.895], [1.898, 1.724, 23.91], [-0.237, 0.48, 27.602], [-0.238, 2.946, 20.2], [-2.363, 4.178, 21.898], [-2.37, 6.636, 25.896], [-0.232, 5.416, 23.926], [-2.369, 4.174, 27.608], [-2.366, 6.638, 20.19], [-4.497, 7.864, 21.888], [-4.499, 10.326, 25.893], [-2.374, 9.1, 23.924], [-4.503, 7.872, 27.608], [-4.488, 10.303, 20.201], [-0.236, 7.872, 21.899], [-0.242, 10.324, 25.891], [1.899, 9.102, 23.91], [-0.231, 7.872, 27.606], [-0.231, 10.334, 20.198], [-2.355, 11.554, 21.906], [-2.37, 14.023, 25.894], [-0.237, 12.792, 23.908], [-2.366, 11.558, 27.603], [-2.333, 14.009, 20.204], [-11.41, -4.257, 16.875], [-8.053, -3.849, 16.797], [-10.058, -1.17, 16.802], [-12.103, 1.542, 16.884], [-6.742, -0.778, 16.738], [-8.745, 1.902, 16.817], [-10.772, 4.65, 16.905], [-3.413, -0.377, 16.826], [-5.414, 2.301, 16.828], [-7.411, 5.029, 16.89], [-9.406, 7.791, 16.897], [-0.014, 0.015, 16.908], [-2.036, 2.719, 16.895], [-4.051, 5.435, 16.916], [-6.058, 8.191, 16.886], [-0.653, 5.831, 16.905], [-2.703, 8.573, 16.91], [-4.741, 11.314, 16.812], [-1.376, 11.68, 16.889], [-9.879, -3.12, 15.119], [-6.503, -2.724, 15.061], [-8.54, 0.005, 15.065], [-10.556, 2.727, 15.175], [-5.159, 0.401, 15.082], [-7.192, 3.119, 15.145], [-9.206, 5.833, 15.211], [-1.792, 0.784, 15.185], [-3.82, 3.506, 15.191], [-5.838, 6.223, 15.212], [-7.852, 8.931, 15.165], [-11.22, -6.223, 15.205], [-0.45, 3.884, 15.206], [-2.47, 6.61, 15.228], [-4.482, 9.329, 15.177], [-11.9, -0.392, 15.171], [-1.122, 9.722, 15.209], [-3.132, 12.444, 15.141], [-12.566, 5.447, 15.214], [-11.476, -4.298, 13.488], [-8.096, -3.917, 13.43], [-10.138, -1.175, 13.433], [-12.132, 1.559, 13.497], [-6.733, -0.768, 13.387], [-8.774, 1.981, 13.442], [-10.778, 4.681, 13.51], [-3.337, -0.382, 13.449], [-5.384, 2.374, 13.452], [-7.414, 5.084, 13.5], [-9.44, 7.764, 13.504], [0.002, -0.004, 13.51], [-2.024, 2.729, 13.506], [-4.042, 5.459, 13.522], [-6.053, 8.153, 13.496], [-0.698, 5.823, 13.513], [-2.68, 8.541, 13.515], [-4.682, 11.25, 13.44], [-1.322, 11.654, 13.498], [-11.668, -2.332, 10.385], [-8.302, -1.943, 10.385], [-10.322, 0.777, 10.385], [-12.341, 3.498, 10.385], [-6.956, 1.166, 10.385], [-8.975, 3.886, 10.385], [-10.995, 6.607, 10.385], [-3.59, 1.555, 10.385], [-5.61, 4.275, 10.385], [-7.629, 6.996, 10.385], [-9.648, -5.052, 10.385], [-0.224, 1.943, 10.385], [-2.244, 4.664, 10.385], [-4.263, 7.384, 10.385], [-6.283, 10.105, 10.385], [-0.898, 7.773, 10.385], [-2.917, 10.493, 10.385], [-4.936, -1.555, 10.385], [-1.571, 13.603, 10.385], [-9.873, -3.109, 8.701], [-6.507, -2.72, 8.701], [-8.527, 0.0, 8.701], [-10.546, 2.72, 8.701], [-5.161, 0.389, 8.701], [-7.18, 3.109, 8.701], [-9.2, 5.83, 8.701], [-1.795, 0.777, 8.701], [-3.814, 3.498, 8.701], [-5.834, 6.218, 8.701], [-7.854, 8.939, 8.701], [-11.219, -6.218, 8.701], [-0.449, 3.886, 8.701], [-2.468, 6.607, 8.701], [-4.488, 9.328, 8.701], [-11.892, -0.389, 8.701], [-1.122, 9.716, 8.701], [-3.141, 12.437, 8.701], [-12.566, 5.441, 8.701], [-11.668, -2.332, 7.0], [-8.302, -1.943, 7.0], [-10.322, 0.777, 7.0], [-12.341, 3.498, 7.0], [-6.956, 1.166, 7.0], [-8.975, 3.886, 7.0], [-10.995, 6.607, 7.0], [-3.59, 1.555, 7.0], [-5.61, 4.275, 7.0], [-7.629, 6.996, 7.0], [-9.648, -5.052, 7.0], [-0.224, 1.943, 7.0], [-2.244, 4.664, 7.0], [-4.263, 7.384, 7.0], [-6.283, 10.105, 7.0], [-0.898, 7.773, 7.0], [-2.917, 10.493, 7.0], [-4.936, -1.555, 7.0], [-1.571, 13.603, 7.0]]}, "structure_after_dft": {"cell_A": [[0.0, 14.769, 0.0], [-12.79, -7.384, 0.0], [0.0, 0.0, 34.608]], "symbols": ["Sb", "Sb", "Te", "Te", "Te", "Sb", "Sb", "Te", "Te", "Te", "Sb", "Sb", "Te", "Te", "Te", "Sb", "Sb", "Te", "Te", "Te", "Sb", "Sb", "Te", "Te", "Te", "Sb", "Sb", "Te", "Te", "Te", "Sb", "Sb", "Te", "Te", "Te", "Sb", "Sb", "Te", "Te", "Te", "Sb", "Sb", "Te", "Te", "Te", "Sb", "Sb", "Te", "Te", "Te", "Sb", "Sb", "Te", "Te", "Te", "Sb", "Sb", "Te", "Te", "Te", "Se", "Se", "Se", "Se", "Se", "Se", "Se", "Se", "Se", "Se", "Se", "Se", "Se", "Se", "Se", "Se", "Se", "Se", "Se", "Nb", "Nb", "Nb", "Nb", "Nb", "Nb", "Nb", "Nb", "Nb", "Nb", "Nb", "Nb", "Nb", "Nb", "Nb", "Nb", "Nb", "Nb", "Nb", "Se", "Se", "Se", "Se", "Se", "Se", "Se", "Se", "Se", "Se", "Se", "Se", "Se", "Se", "Se", "Se", "Se", "Se", "Se", "Se", "Se", "Se", "Se", "Se", "Se", "Se", "Se", "Se", "Se", "Se", "Se", "Se", "Se", "Se", "Se", "Se", "Se", "Se", "Nb", "Nb", "Nb", "Nb", "Nb", "Nb", "Nb", "Nb", "Nb", "Nb", "Nb", "Nb", "Nb", "Nb", "Nb", "Nb", "Nb", "Nb", "Nb", "Se", "Se", "Se", "Se", "Se", "Se", "Se", "Se", "Se", "Se", "Se", "Se", "Se", "Se", "Se", "Se", "Se", "Se", "Se"], "positions_A": [[-10.903, -3.214, 21.861], [-10.898, -0.74, 25.864], [-8.761, -1.971, 23.852], [-10.891, -3.201, 27.56], [-10.916, -0.73, 20.167], [-6.63, -3.211, 21.887], [-6.626, -0.746, 25.859], [-4.499, -1.98, 23.856], [-6.635, -3.202, 27.558], [-6.62, -0.739, 20.191], [-8.762, 0.495, 21.884], [-8.759, 2.949, 25.86], [-6.621, 1.714, 23.859], [-8.749, 0.491, 27.559], [-8.749, 2.988, 20.18], [-10.89, 4.19, 21.872], [-10.892, 6.641, 25.861], [-8.758, 5.409, 23.871], [-10.883, 4.182, 27.555], [-10.897, 6.64, 20.154], [-4.489, 0.486, 21.878], [-4.486, 2.952, 25.859], [-2.358, 1.715, 23.882], [-4.498, 0.474, 27.561], [-4.473, 2.969, 20.176], [-6.627, 4.197, 21.87], [-6.62, 6.635, 25.864], [-4.49, 5.405, 23.903], [-6.626, 4.179, 27.561], [-6.621, 6.648, 20.165], [-8.771, 7.874, 21.861], [-8.759, 10.33, 25.86], [-6.633, 9.098, 23.871], [-8.767, 7.879, 27.557], [-8.788, 10.323, 20.166], [-0.232, 0.474, 21.86], [-0.234, 2.958, 25.856], [1.898, 1.721, 23.865], [-0.236, 0.48, 27.557], [-0.254, 2.946, 20.164], [-2.365, 4.178, 21.863], [-2.363, 6.64, 25.852], [-0.229, 5.417, 23.894], [-2.364, 4.172, 27.562], [-2.367, 6.632, 20.161], [-4.492, 7.866, 21.861], [-4.495, 10.322, 25.857], [-2.369, 9.1, 23.894], [-4.5, 7.875, 27.563], [-4.486, 10.296, 20.178], [-0.231, 7.87, 21.852], [-0.24, 10.328, 25.859], [1.898, 9.106, 23.87], [-0.223, 7.875, 27.563], [-0.222, 10.324, 20.158], [-2.347, 11.556, 21.86], [-2.365, 14.027, 25.865], [-0.237, 12.794, 23.87], [-2.366, 11.556, 27.56], [-2.345, 14.004, 20.161], [-11.418, -4.268, 16.919], [-8.054, -3.872, 16.747], [-10.047, -1.18, 16.767], [-12.106, 1.554, 16.826], [-6.744, -0.798, 16.716], [-8.734, 1.898, 16.85], [-10.769, 4.655, 16.867], [-3.409, -0.383, 16.769], [-5.426, 2.302, 16.837], [-7.401, 5.01, 16.911], [-9.428, 7.778, 16.874], [-0.01, 0.012, 16.909], [-2.046, 2.734, 16.862], [-4.054, 5.441, 16.872], [-6.034, 8.192, 16.862], [-0.671, 5.818, 16.87], [-2.703, 8.57, 16.929], [-4.729, 11.31, 16.827], [-1.356, 11.672, 16.884], [-9.936, -3.165, 15.117], [-6.464, -2.744, 15.056], [-8.523, 0.066, 15.067], [-10.478, 2.726, 15.166], [-5.194, 0.425, 15.078], [-7.222, 3.095, 15.138], [-9.123, 5.81, 15.198], [-1.752, 0.803, 15.173], [-3.885, 3.48, 15.18], [-5.906, 6.234, 15.202], [-7.859, 8.865, 15.154], [-11.256, -6.186, 15.196], [-0.383, 3.839, 15.193], [-2.476, 6.653, 15.211], [-4.431, 9.38, 15.168], [-11.896, -0.417, 15.161], [-1.195, 9.71, 15.188], [-3.104, 12.385, 15.136], [-12.577, 5.472, 15.2], [-11.475, -4.308, 13.428], [-8.09, -3.923, 13.454], [-10.112, -1.186, 13.45], [-12.123, 1.568, 13.528], [-6.736, -0.785, 13.388], [-8.76, 1.972, 13.39], [-10.773, 4.686, 13.527], [-3.345, -0.386, 13.48], [-5.4, 2.375, 13.423], [-7.406, 5.062, 13.462], [-9.457, 7.755, 13.506], [0.008, -0.003, 13.489], [-2.036, 2.74, 13.516], [-4.048, 5.463, 13.543], [-6.025, 8.162, 13.497], [-0.707, 5.808, 13.524], [-2.683, 8.54, 13.467], [-4.67, 11.256, 13.406], [-1.303, 11.654, 13.479], [-11.668, -2.332, 10.43], [-8.302, -1.943, 10.43], [-10.322, 0.777, 10.43], [-12.341, 3.498, 10.43], [-6.956, 1.166, 10.43], [-8.975, 3.886, 10.43], [-10.995, 6.607, 10.43], [-3.59, 1.555, 10.43], [-5.61, 4.275, 10.43], [-7.629, 6.996, 10.43], [-9.648, -5.052, 10.43], [-0.224, 1.943, 10.43], [-2.244, 4.664, 10.43], [-4.263, 7.384, 10.43], [-6.283, 10.105, 10.43], [-0.898, 7.773, 10.43], [-2.917, 10.493, 10.43], [-4.936, -1.555, 10.43], [-1.571, 13.603, 10.43], [-9.873, -3.109, 8.75], [-6.507, -2.72, 8.75], [-8.527, 0.0, 8.75], [-10.546, 2.72, 8.75], [-5.161, 0.389, 8.75], [-7.18, 3.109, 8.75], [-9.2, 5.83, 8.75], [-1.795, 0.777, 8.75], [-3.814, 3.498, 8.75], [-5.834, 6.218, 8.75], [-7.854, 8.939, 8.75], [-11.219, -6.218, 8.75], [-0.449, 3.886, 8.75], [-2.468, 6.607, 8.75], [-4.488, 9.328, 8.75], [-11.892, -0.389, 8.75], [-1.122, 9.716, 8.75], [-3.141, 12.437, 8.75], [-12.566, 5.441, 8.75], [-11.668, -2.332, 7.051], [-8.302, -1.943, 7.051], [-10.322, 0.777, 7.051], [-12.341, 3.498, 7.051], [-6.956, 1.166, 7.051], [-8.975, 3.886, 7.051], [-10.995, 6.607, 7.051], [-3.59, 1.555, 7.051], [-5.61, 4.275, 7.051], [-7.629, 6.996, 7.051], [-9.648, -5.052, 7.051], [-0.224, 1.943, 7.051], [-2.244, 4.664, 7.051], [-4.263, 7.384, 7.051], [-6.283, 10.105, 7.051], [-0.898, 7.773, 7.051], [-2.917, 10.493, 7.051], [-4.936, -1.555, 7.051], [-1.571, 13.603, 7.051]]}}], "notes_on_the_results": {"notes": ["in the first cell, the contact's top layer has distorted, by up to 0.09 Å, as in a charge density wave that fits this cell or by the sheet's pull, while the slab's bottom was held flat, so the barriers and the step in the vacuum level include any change that this makes in the contact", "in the second cell, the contact's top layer has distorted, by up to 0.13 Å, as in a charge density wave that fits this cell or by the sheet's pull, while the slab's bottom was held flat, so the barriers and the step in the vacuum level include any change that this makes in the contact"]}, "run_times": ["starting structure from the learned potential PET-MAD, 2 runs (123 to 174 atoms): 50 to 80 s each on 16 vCPUs (AMD EPYC).", "r²SCAN+rVV10 relaxation in our DFT code, 3 runs (123 to 174 atoms): 1,751 to 6,270 s each on 60 vCPUs (AMD EPYC, Intel Xeon).", "r²SCAN+rVV10 single point in our DFT code, 2 runs (123 to 174 atoms): 278 to 368 s each on 60 vCPUs (AMD EPYC).", "r²SCAN+rVV10 single points on the whole and its two parts in our DFT code, 2 runs (123 to 174 atoms): 317 to 2,135 s each on 60 vCPUs (Intel Xeon)."]}